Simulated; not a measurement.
{"formula": "Pd2PtSe4", "space_group": "Imma", "property": "band gap", "method": {"name": "HSE06, without phonons or spin–orbit coupling, but for the values that name the coupling", "program": "dft", "known_error": "In our tests HSE06 closed several narrow gaps, of up to 0.3 eV, and an optical one of 0.75 eV. A zero can also be false where the real crystal has a lower symmetry."}, "notes": ["The calculation keeps the crystal's symmetry, so it could miss a gap that needs orbitals or charges to order, or atoms to pair."], "values": {"band_gap_eV": 0.0, "band_gap_with_spin_orbit_eV": 0.0}, "structure": {"cell": {"a": 7.456, "b": 7.47, "c": 10.551}, "sites": [["Pd", "4c", 0.25, 0.25, 0.25], ["Pd", "4e", 0, 0.25, 0.6265], ["Pt", "4a", 0, 0, 0], ["Se", "8h", 0, 0.0204, 0.2387], ["Se", "8i", 0.2276, 0.25, 0.0099]], "relaxed_in": "r²SCAN", "starting_structure": "a calculated one from the Alexandria database"}, "ground_state": {"method": "r²SCAN", "program": "dft", "energy_above_hull_meV_per_atom": 56, "band_gap_eV": 0.0, "band_gap_with_spin_orbit_eV": 0.0, "magnetic_order": "none"}, "notes_on_the_results": {"notes": ["When HSE06 is made self-consistent with spin–orbit coupling, there is still no gap."]}, "run_times": {"this_property": ["HSE06 single point with band energies (14 atoms, 4×4×4 k-mesh, bands at 4 k-points): 89 s on 16 vCPUs (Intel Xeon).", "HSE06 single point (14 atoms, 4×4×4 k-mesh): 32 s on 16 vCPUs (AMD EPYC).", "r²SCAN+SOC single point with band energies (14 atoms, 5×5×5 k-mesh, with a search for the band edges over many further k-points): 57 s on 16 vCPUs (Intel Xeon).", "HSE06+SOC single point with band energies (14 atoms, 4×4×4 k-mesh, bands at 2 k-points): 5.3 min on 32 vCPUs (AMD EPYC).", "Together these used 3.6 vCPU-hours."]}}